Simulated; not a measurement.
{"formula": "BaSO4", "space_group": "Pnma", "property": "point defect", "of": {"defect": "Sr on Ba's site"}, "method": {"name": "r²SCAN supercell at one k-point, searched from several starting structures in PBEsol, corrected for its size, and set against HSE06's band edges", "program": "VASP 6.6.1, with our DFT code for the band edges and the permittivity, and pydefect 0.10.1 for the correction", "known_error": "This sort of defect wasn't checked systematically, but donors' levels deeper than 0.1 eV were 0.4 eV from measured ones on average, and anion vacancies' 0.6 eV; formation energies were 0.5 eV off for Schottky and Frenkel pairs, nearly all in halides, and a like calculation of neutral oxygen vacancies was 0.8 eV off."}, "notes": ["Charges from +2 to −2 were calculated, in a supercell of 96 atoms whose images lie 11.4 Å apart. There, at one mean-value k-point, away from Γ, VASP relaxed 16 defect structures with PBEsol, and then, with r²SCAN, the best at each charge that the defect held. A relaxation stops, often at its first step in the second functional, once it is predicted to gain under 4 meV more in the first or 8 meV in the second, and that gain is counted. One that runs out of steps may have up to 50 meV left. The size correction (after Kumagai and Oba) uses a static permittivity of 8.5 to 16.0 by axis.", "The remaining notes are on the crystal's structure and ground state.", "The gap in r²SCAN is typically 20 to 30% too narrow, by our tests."], "caution": "Some of these results are doubtful; see the notes after them.", "structure": {"cell": {"a": 8.905, "b": 5.454, "c": 7.177}, "sites": [["Ba", "4c", 0.1845, 0.25, 0.1578], ["S", "4c", 0.0635, 0.25, 0.6906], ["O", "4c", 0.1851, 0.25, 0.5502], ["O", "4c", 0.4135, 0.25, 0.8941], ["O", "8d", 0.0807, 0.0291, 0.8115]], "relaxed_in": "r²SCAN", "starting_structure": "a measured one from the Crystallography Open Database"}, "values": {"host_band_gap_eV": 8.12, "stable_charges": [0, -2], "transition_levels": [{"charges": "0/-2", "above_valence_band_eV": 6.24, "below_conduction_band_eV": 1.88}], "formation_energy_with_fermi_level_at_valence_band_top_eV": {"0": -0.02, "-2": 12.46}, "formation_energy_with_fermi_level_in_mid_gap_eV": -0.02, "growth_for_these_energies": {"favours_the_defect": "most", "chemical_potentials_from_elements_at_0_K_eV": {"Sr": -4.85, "Ba": -5.04}, "in_equilibrium_with": ["solid SrSO₄ from the Materials Project"]}}, "ground_state": {"method": "r²SCAN", "program": "our DFT code", "energy_above_hull_meV_per_atom": 0, "magnetic_order": "none"}, "notes_on_the_results": {"notes": ["Aligned by the mean electrostatic potential, HSE06's valence-band top lies 0.84 eV below r²SCAN's, and its conduction-band bottom 0.32 eV above r²SCAN's, whose gap is 6.96 eV with the supercell's settings. Unless it is said below, a deep level stays put while those edges move, so its depth changes by that edge's shift.", "The level (0/−2) takes more than one electron at once (negative U), and there the charge −1 lies 1.16 eV higher.", "At a charge of 0, it has 12 O at 2.67 to 3.47 Å, where Ba had 12 O at 2.78 to 3.33 Å. At a charge of −2, it has 7 O at 2.30 to 2.97 Å, where Ba had 12 O at 2.78 to 3.33 Å (of which 5 O are now 3.01 to 3.93 Å away), and lies 0.5 Å off the site, and 2 O atoms have moved 0.9 to 1.0 Å off their sites. At a charge of +1 the defect has the localised hole. It is shared by two O, which close from 2.42 to 2.24 Å and hold 61% and 27% of its orbital.", "The following capture's numbers are only for information, and aren't settled, since the energy of one of its two charges isn't. At a charge of +1 the defect can capture an electron from the conduction-band bottom, which frees 6.99 eV. The atoms then move, by 4.7 amu^½ Å in mass-weighted distance, and give 1.55 eV to phonons, so the emission peaks at 5.43 eV. Of that relaxation, 0.45 eV is the correction for the cell's size, mostly for the ions' polarisation beyond it. The motion and its forces are only those within the cell. By the forces that set off that motion, the phonons' mean energy is 78 meV, and so the Huang–Rhys factor is 20. That makes the band 0.82 eV wide at half its height in the cold, and 0.86 eV at 300 K. The two states' parabolas cross 4.7 eV up, which is the classical barrier to capture without light. Any error in HSE06's gap passes into these energies.", "A hole traps itself beside it by 1.13 eV, and in the perfect crystal by 1.06 eV, so the defect hardly binds it, and the energy and levels at a charge of +1 aren't counted.", "These numbers aren't settled, and are only for information. With the Fermi level at the valence-band top, the formation energy came out at −1.15 eV at a charge of +1. A localised carrier's energy is from an orbital of the distorted cell without it, and moves with its band edge from r²SCAN to HSE06. Counted from the valence-band top, the runs put the level (+1/0) at 1.13 eV.", "With the Fermi level at the valence-band top, the formation energy is 7.38 eV at a charge of −1. By these runs that charge is never stable.", "O₂ is taken as no richer than at 1000 K and 1 bar, and all else is at 0 K. With the Fermi level less than 1.89 eV below the conduction-band bottom its energy is below zero, so it would form until it had pushed the Fermi level back. When neutral it costs about nothing, so it mixes freely with the host.", "By this method, the last electron at a charge of −2 is bound hardly more deeply, if at all, than one that traps itself in the perfect crystal, which gains 2.20 eV with its self-interaction avoided. So it may belong or pass to the host, and that charge may not be stable. An electron that might trap itself beside it wasn't sought. This Sr has its usual valence at a charge of 0, so at −2 the last electrons may be trapped on the host's atoms beside it. Only the nearest neighbours are listed, so longer bonds may be left out. HSE06 often makes so wide a gap too narrow, by a few tenths of an eV or, in the widest, by over 2 eV, so levels may lie further from one edge or both than is given, and one just inside the true gap may be missed. The edges' error also passes into the formation energies of charged states, and of those with a shallow or localised carrier.", "The remaining notes are on the crystal's structure and ground state.", "Learned potentials relaxed some other structures of this formula and put them higher, and DFT didn't calculate them, so one may still be lower."]}, "run_times": {"this_property": ["Our DFT code, r²SCAN single point (24 atoms, 36 k-points): 12 s on 4 vCPUs (AMD EPYC).", "Our DFT code, HSE06 single point with band energies (24 atoms, 16 k-points, bands at 2 k-points): 74 s on 16 vCPUs (AMD EPYC).", "Our DFT code, r²SCAN single point with band energies (24 atoms, 64 k-points, bands at 4 k-points): 21 s on 4 vCPUs (AMD EPYC).", "Our DFT code, r²SCAN DFPT Γ-point phonons, permittivity and Born charges with their ground state (24 atoms, 36 k-points, further k-points of its own for the field's response): 50 s on 16 vCPUs (AMD EPYC).", "pydefect, finite-size charge corrections, 23 runs: 2 to 6 s each on 4 vCPUs, summing to 65 s.", "Its runs, timed or not, include those on the perfect crystal, and any on an element, but not those behind its hull of competing phases."]}}